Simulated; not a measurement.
{"formula": "C4H2F2N2O3", "space_group": "P2_12_12_1", "property": "Bader charges", "method": {"name": "r²SCAN+rVV10, with Bader's analysis of the density", "program": "our DFT code", "known_error": "In our tests on over 100 crystals, our DFT code's and VASP's mean charges of an element differed by 0.01 e in the median, and by about 0.3 e at most, in perchlorates, where our DFT code's match a calculation with all the electrons."}, "notes": ["Sites are numbered by element in the order of the structure's list, and are given only where an element's atoms differ by 0.05 e or more.", "A Bader charge is not an oxidation state: in a salt it's usually smaller, and in an alloy it also counts how the atoms share the space.", "Our own script averages the atoms' charges, and gives any maximum of the density on a bond between two like atoms of a non-metal or metalloid to those atoms.", "The remaining notes are on the crystal's structure and ground state.", "In a crystal of molecules, the gap in r²SCAN+rVV10 was typically 35 to 45% narrower than by G₀W₀ in our tests."], "values": {"mean_charges_e": {"C": 1.62, "H": 0.53, "O": -1.19, "N": -1.31, "F": -0.66}, "charges_of_unlike_sites_e": {"C1": 1.61, "C2": 1.23, "C3": 1.61, "C4": 2.01}, "mean_basin_volumes_Å3": {"C": 4.4, "H": 2.5, "O": 17.5, "N": 13.7, "F": 14.6}}, "structure": {"cell": {"a": 6.437, "b": 7.721, "c": 10.728}, "sites": [["C", "4a", 0.0009, 0.1628, 0.0758], ["C", "4a", 0.1513, 0.2028, 0.1824], ["C", "4a", 0.152, 0.9079, 0.6893], ["C", "4a", 0.1786, 0.884, 0.0507], ["H", "4a", 0.0494, 0.1511, 0.6444], ["H", "4a", 0.0963, 0.4539, 0.528], ["O", "4a", 0.0025, 0.8622, 0.7497], ["O", "4a", 0.1318, 0.7662, 0.4539], ["O", "4a", 0.1826, 0.7426, 0.0012], ["N", "4a", 0.0189, 1.0001, 0.0282], ["N", "4a", 0.1668, 0.0637, 0.6314], ["F", "4a", 0.0425, 0.1668, 0.2893], ["F", "4a", 0.1996, 0.3713, 0.1851]], "relaxed_in": "r²SCAN+rVV10", "starting_structure": "a measured one from the Crystallography Open Database"}, "ground_state": {"method": "r²SCAN+rVV10", "program": "our DFT code", "energy_above_hull_meV_per_atom": 154, "magnetic_order": "none"}, "notes_on_the_results": {"notes": ["The remaining notes are on the crystal's structure and ground state.", "Its volume ends 7% smaller than in the measured structure from which it began. The calculation leaves out thermal and zero-point expansion."]}, "run_times": {"this_property": ["Our DFT code, r²SCAN+rVV10 single point with Bader charges (52 atoms, 72 k-points): 42 s on 16 vCPUs (Intel Xeon)."]}}